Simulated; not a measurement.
{"formula": "MoS2", "space_group": "P-6m2", "property": "dielectric response", "method": {"name": "r²SCAN perturbation theory for the field, and r²SCAN+rVV10 finite displacements for the vibrations, at 0 K", "program": "dft", "known_error": "In our tests against measurements, in r²SCAN, electronic permittivities over 5, in transition metals' compounds, were typically 16% too high (12 crystals), and static ones under 20 in those compounds were 13% off (10, mostly measured at room temperature)."}, "notes": ["In our tests on crystals that have gaps under 1.5 eV and no Pb or Bi, the electronic permittivity was up to 40% off.", "The indices and the reflectance, at normal incidence, hold well below the gap and above the vibrations, and the polarisability is by Clausius and Mossotti's relation. A single permittivity is a mean over directions, and the single index and the reflectance follow from the mean electronic permittivity. The principal indices are listed lowest first, and the birefringence is their spread.", "Tensors have x along a and y in the plane of a and b, and a Born tensor is that of the atom at its site's listed position, with a row for each direction of the field.", "The listed frequencies are harmonic, at Γ and transverse, with each degenerate set given once. Stability away from Γ wasn't calculated.", "The remaining notes are on the crystal's structure and ground state.", "The gap in r²SCAN+rVV10 is typically 20 to 30% too narrow, by our tests."], "caution": "Some of these results are doubtful; see the notes after them.", "values": {"static_permittivity": 10.3, "electronic_permittivity": 10.2, "ionic_permittivity": 0.07, "refractive_index": 3.2, "principal_refractive_indices": [2.018, 3.652, 3.652], "birefringence": 1.634, "reflectance_below_the_gap": 0.275, "electronic_polarisability_Å3_per_formula_unit": 10.7, "static_permittivity_tensor": [[13.4, 0, 0], [0, 13.4, 0], [0, 0, 4.08]], "electronic_permittivity_tensor": [[13.3, 0, 0], [0, 13.3, 0], [0, 0, 4.07]], "born_charges_e": [{"site": "Mo", "mean": -0.66, "tensor": [[-0.86, 0, 0], [0, -0.86, 0], [0, 0, -0.26]]}, {"site": "S", "mean": 0.33, "tensor": [[0.43, 0, 0], [0, 0.43, 0], [0, 0, 0.13]]}], "infrared_active_frequencies_cm-1": [385, 471], "permittivity_that_each_adds": [0.07, 0.0], "other_optical_frequencies_cm-1": [284, 414], "highest_polar_longitudinal_frequency_cm-1": 472}, "measured": ["Measured on MoS2 (P63/mmc): electronic permittivity 15.2 (single crystal, in the basal plane, oscillator fit to polarized infrared reflectance).", "Measured on MoS2 (P63/mmc): electronic permittivity 6.2 (single crystal, along c, oscillator fit to polarized infrared reflectance).", "Measured on MoS2 (P63/mmc): highest zone-centre phonon 470 cm⁻¹ (300 K, infrared reflectivity).", "Measured on MoS2 (molybdenite, P63/mmc): refractive index 4.7 (at 589.3 nm).", "Measured on MoS2 (hexagonal, P63/mmc): refractive index 4.7 (at 589 nm, single value for anisotropic crystal).", "Measured on MoS2 (P63/mmc): size of the birefringence 2.3 (single crystal).", "Measured on MoS2 (layered, uniaxial, P63/mmc): size of the birefringence 1.34 (at 1550 nm, optically negative, spectroscopic ellipsometry).", "Measured on MoS2 (2H, P63/mmc): static permittivity 6.28 (single crystal, along c, 298 K, derived from single-oscillator fit, infrared reflectance).", "Measured on MoS2 (2H, P63/mmc): static permittivity 15.4 (in the basal plane, infrared reflectivity).", "Measured on MoS2 (2H, P63/mmc): static permittivity 6.28 (along c, infrared reflectivity)."], "structure": {"cell": {"a": 3.171, "c": 6.81}, "sites": [["Mo", "1a", 0, 0, 0], ["S", "2h", "1/3", "2/3", 0.2285]], "relaxed_in": "r²SCAN+rVV10", "starting_structure": "a calculated one from the Alexandria database"}, "ground_state": {"method": "r²SCAN+rVV10", "program": "dft", "energy_above_hull_meV_per_atom": 25, "magnetic_order": "none"}, "notes_on_the_results": {"notes": ["Of the 0.07 that the ions add to the mean permittivity, 0.07 comes from the vibration at 385 cm⁻¹ (kinetic energy 60% S and 40% Mo). The polar vibrations' mean frequency, weighted by what each adds and taken over inverse squares, is 387 cm⁻¹.", "The lowest optical vibration's kinetic energy is 100% S, and the highest one's 60% S and 40% Mo.", "In this method a strain lowers the structure's energy, so it is mechanically unstable, and these values are for it undistorted.", "The remaining notes are on the crystal's structure and ground state.", "The crystal lies 25 meV per atom above another structure of this formula, a measured one (COD 1531960) in space group P6_3/mmc."]}, "run_times": {"this_property": ["r²SCAN+rVV10 finite-difference Γ-point phonons with their ground state (3 atoms, 324 k-points): 28 s on 4 vCPUs (Intel Xeon).", "r²SCAN DFPT permittivity and Born charges with their ground state (3 atoms, 324 k-points, further k-points of its own for the field's response): 11 s on 4 vCPUs (AMD EPYC).", "Together these used 2.6 vCPU-minutes."]}}